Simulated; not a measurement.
{"formula": "Sr2LaGaO", "space_group": "P4/mmm", "property": "plasma frequency and Fermi velocity", "method": {"name": "r²SCAN+rVV10", "program": "The DFT code and BoltzTraP2 26.3.1", "known_error": "In our tests on 28 metals, its plasma frequencies missed the measured ones by 13% in the median and were mostly too high, most of all in the magnets Fe and FeSn, at 1.7 and 2.6 times the measured."}, "notes": ["BoltzTraP2 interpolated the bands from 2470 irreducible k-points. The sums over the Fermi surface are at 300 K, without spin–orbit coupling. The plasma frequency is Drude's, unscreened. All electrons are taken to have one mean free path λ, which isn't calculated. Correlations that make electrons heavier are left out."], "caution": "Some of these results are doubtful; see the notes after them.", "structure": {"cell": {"a": 5.025, "c": 5.09}, "sites": [["Sr", "2e", 0, 0.5, 0.5], ["La", "1a", 0, 0, 0], ["Ga", "1c", 0.5, 0.5, 0], ["O", "1b", 0, 0, 0.5]], "relaxed_in": "r²SCAN+rVV10", "starting_structure": "a calculated one from the Alexandria database"}, "values": {"plasma_frequency_eV": 1.15, "rms_fermi_velocity_1e5_m_per_s": 2.55, "resistivity_times_mean_free_path_1e-16_ohm_m2": 105, "lowest_plasma_frequency_eV": 0.94, "highest_plasma_frequency_eV": 1.24, "resistivity_times_mean_free_path_along_best_axis_1e-16_ohm_m2": 93.5, "resistivity_times_mean_free_path_along_worst_axis_1e-16_ohm_m2": 137}, "ground_state": {"method": "r²SCAN+rVV10", "program": "dft", "energy_above_hull_meV_per_atom": 50, "magnetic_order": "none"}, "notes_on_the_results": {"notes": ["The plasma frequency is 1.24 eV in the ab plane and 0.94 along c, with a root mean square of 1.15. On their own k-mesh, these sums have 0.20 states per eV and atom at the Fermi level.", "The resistivity times λ is 93.5 × 10⁻¹⁶ Ω m² in the ab plane and 137 along c, with a harmonic mean of 105.", "In this method it has few carriers, whose number rests on a slight overlap of the bands, so these figures are only rough."]}, "run_times": {"this_property": ["r²SCAN+rVV10 single point with band energies, 2 runs (5 atoms, 320 k-points): 12 s (bands at 70 k-points) and 20 s (bands at 164 k-points) on 4 vCPUs (Intel Xeon).", "r²SCAN+rVV10 single point with band energies, 7 runs (5 atoms, 320 k-points): from 8 s (bands at 320 k-points) to 32 s (bands at 2,470 k-points) on 16 vCPUs (Intel Xeon), summing to 1.8 min.", "BoltzTraP2, band interpolation and Boltzmann transport, 5 runs (5 atoms, 5 bands): from 3 s (70 irreducible k-points) to 62 s (2,470 irreducible k-points) on 4 vCPUs (AMD EPYC), summing to 83 s.", "Together these used 36 vCPU-minutes."]}}